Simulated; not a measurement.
{"material": "amorphous Hf₀.₈Sm₀.₂O₁.₉ on GaN", "family": "amorphous insulators on GaN and silicon carbide", "design": {"channel": "GaN", "host": "Hf", "guest": "Sm", "share": 0.2, "nitrogen": 0}, "what": "one periodic stack of amorphous Hf₀.₈Sm₀.₂O₁.₉ and GaN(0001), with two interfaces", "formula": "Ga120Hf32Sm8H18N120O85", "method": "Quenched from the melt with the learned potential PET-MAD, and partly relaxed in r²SCAN (our DFT code) with the channel's inner planes held. The barriers use this stack's line-up, HSE06 edges for the channel, and dielectric-dependent PBE0 edges for the vibrating glass. The channel is two mirrored halves, whose backs are capped with hydrogen and face each other across a gap.", "check_against_measurements": {"summary": "Barriers for holes were compared with 18 photoemission values from three groups, mostly of simple oxides on GaN. A change of insulator within one group's values was 0.63 eV off, against 1.03 eV for predicting no change, but among the metal oxides alone it was hardly better than predicting no change. Barriers for electrons failed the same check (1.6 eV off, no better than no change), and oxynitrides, the interface's own dipole and the other properties are unchecked.", "properties": {"barrier for holes": {"bar": "missed, with an error in a change of 0.63 eV, where 0.5 was allowed and predicting no change gives 1.03", "least_change_taken_as_resolved": "0.65 eV"}}, "failed": {"barrier for electrons": "an error in a change of 1.63 eV, against a bar of 0.50 and 1.60 for predicting no change"}}, "known_limit": "Against 12 measured cases on GaN and SiC, ten of this method's conduction edges were within about 0.8 eV, as often high as low. MgO's was about 3 eV too low, and that of an oxide of Al and Ti 1.5 eV too high. So a change in the barrier for electrons between insulators was no better than predicting none. Where our DFT code holds a lanthanide's 4f shell in the core, it uses pslibrary's PAW files with an added f projector. That projector was set by agreement with VASP, so a repeat in VASP isn't wholly independent.", "caveats": ["The learned potential treated Sm as Y. DFT has Sm with its 4f shell in the core, so the edges leave out any 4f levels.", "By our own rule, a cell is partly crystallised if its cations' strongest Bragg peak is over half a perfect crystal's. Glassy ones have 0.15 to 0.4 of it, and some lie between.", "The hybrid's gaps of these glasses can miss those of real films by about 2 eV either way. Silica's is 9.9 eV against a measured 8.9 (Afanas'ev and Stesmans, 2000), and MgO's barriers on GaN are 2.3 eV for holes and 0.1 for electrons, against a measured 1.2 and 2.8 (Supardan and colleagues, 2019)."], "against_photoemission": "This very pair wasn't compared. In the check's HfO₂ on GaN, the barrier for holes is 0.31 eV above the median of 2 series of measurements (whose values span 1.3 eV). This design may miss by another amount.", "quench_ps": 13.8, "partly_crystallised": false, "strongest_bragg_peak_of_the_cations": 0.266, "barriers_ev": {"electrons": 1.697, "holes": 1.338}, "r2scan_gap_at_one_k_point_ev": 2.221, "largest_force_left_ev_angstrom": 0.125, "structure_from_learned_potential": {"lattice_angstrom": [[9.567, 5.524, 0.0], [-9.567, 5.524, 0.0], [0.0, 0.0, 46.768]], "sites_fractional": [["Ga", 0.0031, 0.5066, 0.6006], ["Ga", 0.1709, 0.8407, 0.5998], ["Ga", 0.9962, 0.0025, 0.599], ["Ga", 0.167, 0.337, 0.598], ["Ga", 0.33, 0.6685, 0.5987], ["Ga", 0.3303, 0.1712, 0.5989], ["Ga", 0.4957, 0.4997, 0.6015], ["Ga", 0.6624, 0.8335, 0.5984], ["Ga", 0.5029, 0.0021, 0.6009], ["Ga", 0.6621, 0.3286, 0.6047], ["Ga", 0.8336, 0.6688, 0.6013], ["Ga", 0.8362, 0.1721, 0.5986], ["N", 0.1655, 0.6719, 0.5857], ["N", 0.3383, 0.0076, 0.5865], ["N", 0.1641, 0.1688, 0.5855], ["N", 0.3337, 0.5032, 0.5857], ["N", 0.4971, 0.8358, 0.5859], ["N", 0.501, 0.3367, 0.5878], ["N", 0.6635, 0.6646, 0.5867], ["N", 0.8278, 0.0018, 0.5852], ["N", 0.6664, 0.1684, 0.5867], ["N", 0.8299, 0.4976, 0.589], ["N", 0.0019, 0.8359, 0.5864], ["N", 0.0019, 0.3396, 0.5856], ["Ga", 0.1662, 0.6672, 0.5442], ["Ga", 0.3345, 0.001, 0.5446], ["Ga", 0.1661, 0.1665, 0.544], ["Ga", 0.3342, 0.5006, 0.5442], ["Ga", 0.4998, 0.8342, 0.5442], ["Ga", 0.5013, 0.3344, 0.5454], ["Ga", 0.6661, 0.6657, 0.5448], ["Ga", 0.8325, 0.0004, 0.5439], ["Ga", 0.6662, 0.1672, 0.545], ["Ga", 0.8322, 0.4989, 0.5459], ["Ga", 0.0002, 0.8331, 0.5447], ["Ga", 0.0002, 0.3344, 0.5441], ["N", 0.0, 0.5, 0.5307], ["N", 0.1667, 0.8333, 0.5307], ["N", 0.0, 0.0, 0.5307], ["N", 0.1667, 0.3333, 0.5307], ["N", 0.3333, 0.6667, 0.5307], ["N", 0.3333, 0.1667, 0.5307], ["N", 0.5, 0.5, 0.5307], ["N", 0.6667, 0.8333, 0.5307], ["N", 0.5, 0.0, 0.5307], ["N", 0.6667, 0.3333, 0.5307], ["N", 0.8333, 0.6667, 0.5307], ["N", 0.8333, 0.1667, 0.5307], ["Ga", 0.0, 0.5, 0.4889], ["Ga", 0.1667, 0.8333, 0.4889], ["Ga", 0.0, 0.0, 0.4889], ["Ga", 0.1667, 0.3333, 0.4889], ["Ga", 0.3333, 0.6667, 0.4889], ["Ga", 0.3333, 0.1667, 0.4889], ["Ga", 0.5, 0.5, 0.4889], ["Ga", 0.6667, 0.8333, 0.4889], ["Ga", 0.5, 0.0, 0.4889], ["Ga", 0.6667, 0.3333, 0.4889], ["Ga", 0.8333, 0.6667, 0.4889], ["Ga", 0.8333, 0.1667, 0.4889], ["N", 0.1667, 0.6667, 0.4752], ["N", 0.3333, 1.0, 0.4752], ["N", 0.1667, 0.1667, 0.4752], ["N", 0.3333, 0.5, 0.4752], ["N", 0.5, 0.8333, 0.4752], ["N", 0.5, 0.3333, 0.4752], ["N", 0.6667, 0.6667, 0.4752], ["N", 0.8333, 1.0, 0.4752], ["N", 0.6667, 0.1667, 0.4752], ["N", 0.8333, 0.5, 0.4752], ["N", 0.0, 0.8333, 0.4752], ["N", 1.0, 0.3333, 0.4752], ["Ga", 0.1667, 0.6667, 0.4333], ["Ga", 0.3333, 1.0, 0.4333], ["Ga", 0.1667, 0.1667, 0.4333], ["Ga", 0.3333, 0.5, 0.4333], ["Ga", 0.5, 0.8333, 0.4333], ["Ga", 0.5, 0.3333, 0.4333], ["Ga", 0.6667, 0.6667, 0.4333], ["Ga", 0.8333, 1.0, 0.4333], ["Ga", 0.6667, 0.1667, 0.4333], ["Ga", 0.8333, 0.5, 0.4333], ["Ga", 0.0, 0.8333, 0.4333], ["Ga", 1.0, 0.3333, 0.4333], ["N", 0.0, 0.5, 0.4196], ["N", 0.1667, 0.8333, 0.4196], ["N", 0.0, 0.0, 0.4196], ["N", 0.1667, 0.3333, 0.4196], ["N", 0.3333, 0.6667, 0.4196], ["N", 0.3333, 0.1667, 0.4196], ["N", 0.5, 0.5, 0.4196], ["N", 0.6667, 0.8333, 0.4196], ["N", 0.5, 0.0, 0.4196], ["N", 0.6667, 0.3333, 0.4196], ["N", 0.8333, 0.6667, 0.4196], ["N", 0.8333, 0.1667, 0.4196], ["Ga", 0.0, 0.5, 0.3778], ["Ga", 0.1667, 0.8333, 0.3778], ["Ga", 0.0, 0.0, 0.3778], ["Ga", 0.1667, 0.3333, 0.3778], ["Ga", 0.3333, 0.6667, 0.3778], ["Ga", 0.3333, 0.1667, 0.3778], ["Ga", 0.5, 0.5, 0.3778], ["Ga", 0.6667, 0.8333, 0.3778], ["Ga", 0.5, 0.0, 0.3778], ["Ga", 0.6667, 0.3333, 0.3778], ["Ga", 0.8333, 0.6667, 0.3778], ["Ga", 0.8333, 0.1667, 0.3778], ["N", 0.1667, 0.6667, 0.3641], ["N", 0.3333, 1.0, 0.3641], ["N", 0.1667, 0.1667, 0.3641], ["N", 0.3333, 0.5, 0.3641], ["N", 0.5, 0.8333, 0.3641], ["N", 0.5, 0.3333, 0.3641], ["N", 0.6667, 0.6667, 0.3641], ["N", 0.8333, 1.0, 0.3641], ["N", 0.6667, 0.1667, 0.3641], ["N", 0.8333, 0.5, 0.3641], ["N", 0.0, 0.8333, 0.3641], ["N", 1.0, 0.3333, 0.3641], ["H", 0.3333, 1.0, 0.3423], ["H", 0.1667, 0.1667, 0.3423], ["H", 0.3333, 0.5, 0.3423], ["H", 0.5, 0.8333, 0.3423], ["H", 0.6667, 0.6667, 0.3423], ["H", 0.6667, 0.1667, 0.3423], ["H", 0.8333, 0.5, 0.3423], ["H", 0.0, 0.8333, 0.3423], ["H", 1.0, 0.3333, 0.3423], ["Ga", 0.0067, 0.5029, 0.002], ["Ga", 0.1689, 0.8322, 0.9989], ["Ga", 0.0045, 0.0031, 0.0011], ["Ga", 0.1705, 0.3363, 0.0038], ["Ga", 0.3319, 0.6657, 0.0012], ["Ga", 0.3372, 0.1686, 0.998], ["Ga", 0.5043, 0.5024, 0.9986], ["Ga", 0.6674, 0.8371, 0.0001], ["Ga", 0.5038, 0.0064, 0.0004], ["Ga", 0.6741, 0.3394, 0.0001], ["Ga", 0.8376, 0.6755, 0.9992], ["Ga", 0.8407, 0.171, 0.0003], ["N", 0.17, 0.6691, 0.0152], ["N", 0.3345, 0.0014, 0.013], ["N", 0.1726, 0.1676, 0.014], ["N", 0.3399, 0.5036, 0.0145], ["N", 0.5004, 0.8365, 0.0131], ["N", 0.5048, 0.3357, 0.0127], ["N", 0.6681, 0.6702, 0.0133], ["N", 0.8355, 0.0023, 0.0138], ["N", 0.6734, 0.172, 0.0133], ["N", 0.838, 0.5073, 0.0129], ["N", 0.0046, 0.8368, 0.0135], ["N", 0.0026, 0.3348, 0.0156], ["Ga", 0.1675, 0.6676, 0.0561], ["Ga", 0.3329, 0.0001, 0.0549], ["Ga", 0.1678, 0.166, 0.0557], ["Ga", 0.3352, 0.5011, 0.0559], ["Ga", 0.5001, 0.8339, 0.0553], ["Ga", 0.5002, 0.3335, 0.0548], ["Ga", 0.6665, 0.6667, 0.0551], ["Ga", 0.8336, 0.0004, 0.0555], ["Ga", 0.6678, 0.1675, 0.0554], ["Ga", 0.8337, 0.5013, 0.0552], ["Ga", 0.0008, 0.8333, 0.0553], ["Ga", 0.9999, 0.3333, 0.0565], ["N", 0.0, 0.5, 0.0692], ["N", 0.1667, 0.8333, 0.0692], ["N", 0.0, 0.0, 0.0692], ["N", 0.1667, 0.3333, 0.0692], ["N", 0.3333, 0.6667, 0.0692], ["N", 0.3333, 0.1667, 0.0692], ["N", 0.5, 0.5, 0.0692], ["N", 0.6667, 0.8333, 0.0692], ["N", 0.5, 0.0, 0.0692], ["N", 0.6667, 0.3333, 0.0692], ["N", 0.8333, 0.6667, 0.0692], ["N", 0.8333, 0.1667, 0.0692], ["Ga", 0.0, 0.5, 0.1111], ["Ga", 0.1667, 0.8333, 0.1111], ["Ga", 0.0, 0.0, 0.1111], ["Ga", 0.1667, 0.3333, 0.1111], ["Ga", 0.3333, 0.6667, 0.1111], ["Ga", 0.3333, 0.1667, 0.1111], ["Ga", 0.5, 0.5, 0.1111], ["Ga", 0.6667, 0.8333, 0.1111], ["Ga", 0.5, 0.0, 0.1111], ["Ga", 0.6667, 0.3333, 0.1111], ["Ga", 0.8333, 0.6667, 0.1111], ["Ga", 0.8333, 0.1667, 0.1111], ["N", 0.1667, 0.6667, 0.1248], ["N", 0.3333, 1.0, 0.1248], ["N", 0.1667, 0.1667, 0.1248], ["N", 0.3333, 0.5, 0.1248], ["N", 0.5, 0.8333, 0.1248], ["N", 0.5, 0.3333, 0.1248], ["N", 0.6667, 0.6667, 0.1248], ["N", 0.8333, 1.0, 0.1248], ["N", 0.6667, 0.1667, 0.1248], ["N", 0.8333, 0.5, 0.1248], ["N", 0.0, 0.8333, 0.1248], ["N", 1.0, 0.3333, 0.1248], ["Ga", 0.1667, 0.6667, 0.1666], ["Ga", 0.3333, 1.0, 0.1666], ["Ga", 0.1667, 0.1667, 0.1666], ["Ga", 0.3333, 0.5, 0.1666], ["Ga", 0.5, 0.8333, 0.1666], ["Ga", 0.5, 0.3333, 0.1666], ["Ga", 0.6667, 0.6667, 0.1666], ["Ga", 0.8333, 1.0, 0.1666], ["Ga", 0.6667, 0.1667, 0.1666], ["Ga", 0.8333, 0.5, 0.1666], ["Ga", 0.0, 0.8333, 0.1666], ["Ga", 1.0, 0.3333, 0.1666], ["N", 0.0, 0.5, 0.1803], ["N", 0.1667, 0.8333, 0.1803], ["N", 0.0, 0.0, 0.1803], ["N", 0.1667, 0.3333, 0.1803], ["N", 0.3333, 0.6667, 0.1803], ["N", 0.3333, 0.1667, 0.1803], ["N", 0.5, 0.5, 0.1803], ["N", 0.6667, 0.8333, 0.1803], ["N", 0.5, 0.0, 0.1803], ["N", 0.6667, 0.3333, 0.1803], ["N", 0.8333, 0.6667, 0.1803], ["N", 0.8333, 0.1667, 0.1803], ["Ga", 0.0, 0.5, 0.2221], ["Ga", 0.1667, 0.8333, 0.2221], ["Ga", 0.0, 0.0, 0.2221], ["Ga", 0.1667, 0.3333, 0.2221], ["Ga", 0.3333, 0.6667, 0.2221], ["Ga", 0.3333, 0.1667, 0.2221], ["Ga", 0.5, 0.5, 0.2221], ["Ga", 0.6667, 0.8333, 0.2221], ["Ga", 0.5, 0.0, 0.2221], ["Ga", 0.6667, 0.3333, 0.2221], ["Ga", 0.8333, 0.6667, 0.2221], ["Ga", 0.8333, 0.1667, 0.2221], ["N", 0.1667, 0.6667, 0.2358], ["N", 0.3333, 1.0, 0.2358], ["N", 0.1667, 0.1667, 0.2358], ["N", 0.3333, 0.5, 0.2358], ["N", 0.5, 0.8333, 0.2358], ["N", 0.5, 0.3333, 0.2358], ["N", 0.6667, 0.6667, 0.2358], ["N", 0.8333, 1.0, 0.2358], ["N", 0.6667, 0.1667, 0.2358], ["N", 0.8333, 0.5, 0.2358], ["N", 0.0, 0.8333, 0.2358], ["N", 1.0, 0.3333, 0.2358], ["H", 0.3333, 1.0, 0.2576], ["H", 0.1667, 0.1667, 0.2576], ["H", 0.3333, 0.5, 0.2576], ["H", 0.5, 0.8333, 0.2576], ["H", 0.6667, 0.6667, 0.2576], ["H", 0.6667, 0.1667, 0.2576], ["H", 0.8333, 0.5, 0.2576], ["H", 0.0, 0.8333, 0.2576], ["H", 1.0, 0.3333, 0.2576], ["O", 0.2192, 0.864, 0.6386], ["O", 0.9657, 0.9265, 0.6904], ["O", 0.4414, 0.0813, 0.897], ["O", 0.9619, 0.2774, 0.9076], ["O", 0.6934, 0.1802, 0.846], ["Sm", 0.5898, 0.5842, 0.7248], ["O", 0.1093, 0.5134, 0.8552], ["Hf", 0.6262, 0.1049, 0.8023], ["O", 0.3853, 0.4851, 0.695], ["O", 0.8235, 0.7027, 0.9602], ["O", 0.8462, 0.3388, 0.6873], ["O", 0.354, 0.5282, 0.8636], ["Hf", 0.6829, 0.454, 0.7756], ["Hf", 0.032, 0.184, 0.9379], ["O", 0.9754, 0.2251, 0.8523], ["O", 0.8542, 0.2186, 0.6376], ["O", 0.2866, 0.4272, 0.8113], ["Hf", 0.4384, 0.4337, 0.8376], ["O", 0.0896, 0.4928, 0.7993], ["O", 0.0984, 0.2475, 0.6883], ["O", 0.1771, 0.3339, 0.9648], ["O", 0.4647, 0.6856, 0.8038], ["Hf", 0.9103, 0.5105, 0.7125], ["O", 0.5147, 0.0083, 0.6422], ["O", 0.2787, 0.0399, 0.7479], ["O", 0.78, 0.0438, 0.684], ["O", 0.5384, 0.13, 0.696], ["O", 0.3627, 0.1703, 0.9588], ["O", 0.7904, 0.4524, 0.8624], ["O", 0.9157, 0.5444, 0.9196], ["Hf", 0.4396, 0.7931, 0.7719], ["Hf", 0.5383, 0.7294, 0.8756], ["Hf", 0.1393, 0.3756, 0.8781], ["O", 0.8667, 0.5374, 0.7955], ["Hf", 0.4438, 0.1805, 0.728], ["O", 0.4621, 0.9876, 0.7706], ["O", 0.715, 0.6719, 0.7702], ["Hf", 0.2725, 0.6013, 0.8265], ["O", 0.5124, 0.4283, 0.7982], ["O", 0.4636, 0.6497, 0.9144], ["Sm", 0.0666, 0.111, 0.8262], ["O", 0.9887, 0.4708, 0.7471], ["Hf", 0.3019, 0.3216, 0.7776], ["O", 0.6656, 0.8573, 0.9601], ["Hf", 0.0179, 0.3568, 0.6621], ["O", 0.2721, 0.1499, 0.802], ["Hf", 0.6313, 0.2845, 0.873], ["O", 0.3349, 0.1839, 0.6937], ["O", 0.9589, 0.0023, 0.6362], ["Sm", 0.7864, 0.0872, 0.8798], ["Hf", 0.3462, 0.9161, 0.8703], ["O", 0.6323, 0.2806, 0.643], ["Hf", 0.816, 0.8571, 0.9372], ["O", 0.8377, 0.2383, 0.797], ["Hf", 0.9197, 0.8215, 0.7717], ["O", 0.6916, 0.3423, 0.9587], ["O", 0.2166, 0.2923, 0.913], ["Hf", 0.8256, 0.8413, 0.6584], ["O", 0.8892, 0.8986, 0.8088], ["O", 0.8919, 0.1756, 0.7388], ["O", 0.1781, 0.5109, 0.9149], ["O", 0.2476, 0.699, 0.7478], ["Hf", 0.9375, 0.0818, 0.7087], ["O", 0.9696, 0.9629, 0.7431], ["O", 0.6076, 0.2497, 0.7781], ["O", 0.4338, 0.0204, 0.8263], ["Hf", 0.6781, 0.7957, 0.8148], ["Hf", 0.2004, 0.7088, 0.6666], ["O", 0.3924, 0.7692, 0.8545], ["Hf", 0.3738, 0.0507, 0.6617], ["O", 0.5193, 0.0269, 0.9606], ["O", 0.7236, 0.473, 0.7309], ["O", 0.3112, 0.171, 0.6393], ["O", 0.0962, 0.837, 0.791], ["O", 0.7035, 0.223, 0.909], ["Hf", 0.6907, 0.1608, 0.6666], ["O", 0.3706, 0.7187, 0.6898], ["O", 0.4526, 0.3533, 0.7451], ["Sm", 0.698, 0.5384, 0.9279], ["O", 0.8762, 0.1982, 0.9606], ["Hf", 0.3271, 0.4898, 0.9382], ["O", 0.4524, 0.4836, 0.6419], ["O", 0.586, 0.9146, 0.8966], ["O", 0.7027, 0.8978, 0.8503], ["O", 0.3187, 0.6492, 0.9612], ["Sm", 0.4734, 0.8398, 0.9354], ["Hf", 0.2769, 0.5655, 0.7217], ["Sm", 0.3018, 0.1754, 0.8872], ["O", 0.1663, 0.3403, 0.6382], ["O", 0.2758, 0.9006, 0.69], ["O", 0.0848, 0.2039, 0.786], ["O", 0.471, 0.2881, 0.8546], ["Hf", 0.9956, 0.3062, 0.7684], ["O", 0.1548, 0.7937, 0.9611], ["Hf", 0.5176, 0.1806, 0.937], ["O", 0.9107, 0.0221, 0.91], ["Sm", 0.907, 0.3989, 0.8318], ["O", 0.016, 0.49, 0.9634], ["O", 0.3319, 0.6727, 0.6381], ["Sm", 0.102, 0.8825, 0.7147], ["Hf", 0.1225, 0.6517, 0.9324], ["O", 0.271, 0.7577, 0.8005], ["O", 0.047, 0.5279, 0.6402], ["O", 0.6432, 0.9341, 0.791], ["Hf", 0.2929, 0.3124, 0.6664], ["O", 0.4999, 0.5013, 0.9589], ["O", 0.6044, 0.6308, 0.8446], ["Hf", 0.0788, 0.6441, 0.7759], ["O", 0.8361, 0.692, 0.6397], ["O", 0.9934, 0.0118, 0.9613], ["Hf", 0.8681, 0.3525, 0.9351], ["O", 0.5363, 0.3407, 0.9092], ["O", 0.1164, 0.5127, 0.6933], ["Hf", 0.4826, 0.6634, 0.663], ["O", 0.0209, 0.6812, 0.6894], ["O", 0.4718, 0.6766, 0.7425], ["O", 0.9788, 0.7053, 0.7448], ["O", 0.2774, 0.7994, 0.907], ["O", 0.2127, 0.4037, 0.7502], ["O", 0.6408, 0.8093, 0.638], ["O", 0.206, 0.9731, 0.8645], ["Hf", 0.3003, 0.9878, 0.7928], ["O", 0.657, 0.7133, 0.6882], ["O", 0.7236, 0.7214, 0.9062], ["O", 0.2251, 0.2645, 0.8568]]}, "structure_after_r2scan": {"lattice_angstrom": [[9.567, 5.524, 0.0], [-9.567, 5.524, 0.0], [0.0, 0.0, 46.768]], "sites_fractional": [["Ga", 0.0027, 0.504, 0.6004], ["Ga", 0.1696, 0.8384, 0.6001], ["Ga", 0.9957, 0.0006, 0.5987], ["Ga", 0.1673, 0.3352, 0.5984], ["Ga", 0.3296, 0.6674, 0.5981], ["Ga", 0.3303, 0.1688, 0.5992], ["Ga", 0.4954, 0.4973, 0.6016], ["Ga", 0.6609, 0.8312, 0.5979], ["Ga", 0.5015, 0.0013, 0.6007], ["Ga", 0.6642, 0.3285, 0.6039], ["Ga", 0.8329, 0.6678, 0.6009], ["Ga", 0.8352, 0.1691, 0.5983], ["N", 0.1649, 0.6703, 0.5856], ["N", 0.3367, 0.0051, 0.5865], ["N", 0.1647, 0.1675, 0.5856], ["N", 0.3334, 0.5014, 0.5857], ["N", 0.4962, 0.8351, 0.5856], ["N", 0.5009, 0.3345, 0.5877], ["N", 0.6624, 0.6626, 0.5864], ["N", 0.8271, 0.9995, 0.5849], ["N", 0.6662, 0.1667, 0.5864], ["N", 0.831, 0.4975, 0.5885], ["N", 0.0016, 0.8345, 0.5863], ["N", 0.002, 0.3373, 0.5857], ["Ga", 0.166, 0.6672, 0.5443], ["Ga", 0.3341, 0.0006, 0.5447], ["Ga", 0.1664, 0.1667, 0.5441], ["Ga", 0.3341, 0.5002, 0.5443], ["Ga", 0.4997, 0.8344, 0.5442], ["Ga", 0.5012, 0.3342, 0.5454], ["Ga", 0.6659, 0.6653, 0.5448], ["Ga", 0.8324, 0.0001, 0.5439], ["Ga", 0.6661, 0.1668, 0.5449], ["Ga", 0.8324, 0.4991, 0.5458], ["Ga", 0.0003, 0.8331, 0.5447], ["Ga", 0.0005, 0.3343, 0.5442], ["N", 0.0, 0.5, 0.5307], ["N", 0.1667, 0.8333, 0.5307], ["N", 0.0, 0.0, 0.5307], ["N", 0.1667, 0.3333, 0.5307], ["N", 0.3333, 0.6667, 0.5307], ["N", 0.3333, 0.1667, 0.5307], ["N", 0.5, 0.5, 0.5307], ["N", 0.6667, 0.8333, 0.5307], ["N", 0.5, 0.0, 0.5307], ["N", 0.6667, 0.3333, 0.5307], ["N", 0.8333, 0.6667, 0.5307], ["N", 0.8333, 0.1667, 0.5307], ["Ga", 0.0, 0.5, 0.4889], ["Ga", 0.1667, 0.8333, 0.4889], ["Ga", 0.0, 0.0, 0.4889], ["Ga", 0.1667, 0.3333, 0.4889], ["Ga", 0.3333, 0.6667, 0.4889], ["Ga", 0.3333, 0.1667, 0.4889], ["Ga", 0.5, 0.5, 0.4889], ["Ga", 0.6667, 0.8333, 0.4889], ["Ga", 0.5, 0.0, 0.4889], ["Ga", 0.6667, 0.3333, 0.4889], ["Ga", 0.8333, 0.6667, 0.4889], ["Ga", 0.8333, 0.1667, 0.4889], ["N", 0.1667, 0.6667, 0.4752], ["N", 0.3333, 1.0, 0.4752], ["N", 0.1667, 0.1667, 0.4752], ["N", 0.3333, 0.5, 0.4752], ["N", 0.5, 0.8333, 0.4752], ["N", 0.5, 0.3333, 0.4752], ["N", 0.6667, 0.6667, 0.4752], ["N", 0.8333, 1.0, 0.4752], ["N", 0.6667, 0.1667, 0.4752], ["N", 0.8333, 0.5, 0.4752], ["N", 0.0, 0.8333, 0.4752], ["N", 1.0, 0.3333, 0.4752], ["Ga", 0.1667, 0.6667, 0.4333], ["Ga", 0.3333, 1.0, 0.4333], ["Ga", 0.1667, 0.1667, 0.4333], ["Ga", 0.3333, 0.5, 0.4333], ["Ga", 0.5, 0.8333, 0.4333], ["Ga", 0.5, 0.3333, 0.4333], ["Ga", 0.6667, 0.6667, 0.4333], ["Ga", 0.8333, 1.0, 0.4333], ["Ga", 0.6667, 0.1667, 0.4333], ["Ga", 0.8333, 0.5, 0.4333], ["Ga", 0.0, 0.8333, 0.4333], ["Ga", 1.0, 0.3333, 0.4333], ["N", 0.0, 0.5, 0.4196], ["N", 0.1667, 0.8333, 0.4196], ["N", 0.0, 0.0, 0.4196], ["N", 0.1667, 0.3333, 0.4196], ["N", 0.3333, 0.6667, 0.4196], ["N", 0.3333, 0.1667, 0.4196], ["N", 0.5, 0.5, 0.4196], ["N", 0.6667, 0.8333, 0.4196], ["N", 0.5, 0.0, 0.4196], ["N", 0.6667, 0.3333, 0.4196], ["N", 0.8333, 0.6667, 0.4196], ["N", 0.8333, 0.1667, 0.4196], ["Ga", 0.0, 0.5, 0.3778], ["Ga", 0.1667, 0.8333, 0.3778], ["Ga", 0.0, 0.0, 0.3778], ["Ga", 0.1667, 0.3333, 0.3778], ["Ga", 0.3333, 0.6667, 0.3778], ["Ga", 0.3333, 0.1667, 0.3778], ["Ga", 0.5, 0.5, 0.3778], ["Ga", 0.6667, 0.8333, 0.3778], ["Ga", 0.5, 0.0, 0.3778], ["Ga", 0.6667, 0.3333, 0.3778], ["Ga", 0.8333, 0.6667, 0.3778], ["Ga", 0.8333, 0.1667, 0.3778], ["N", 0.1667, 0.6667, 0.3641], ["N", 0.3333, 1.0, 0.3641], ["N", 0.1667, 0.1667, 0.3641], ["N", 0.3333, 0.5, 0.3641], ["N", 0.5, 0.8333, 0.3641], ["N", 0.5, 0.3333, 0.3641], ["N", 0.6667, 0.6667, 0.3641], ["N", 0.8333, 1.0, 0.3641], ["N", 0.6667, 0.1667, 0.3641], ["N", 0.8333, 0.5, 0.3641], ["N", 0.0, 0.8333, 0.3641], ["N", 1.0, 0.3333, 0.3641], ["H", 0.3333, 1.0, 0.3423], ["H", 0.1667, 0.1667, 0.3423], ["H", 0.3333, 0.5, 0.3423], ["H", 0.5, 0.8333, 0.3423], ["H", 0.6667, 0.6667, 0.3423], ["H", 0.6667, 0.1667, 0.3423], ["H", 0.8333, 0.5, 0.3423], ["H", 0.0, 0.8333, 0.3423], ["H", 1.0, 0.3333, 0.3423], ["Ga", 0.003, 0.4982, 0.0025], ["Ga", 0.1672, 0.8284, 0.9986], ["Ga", 0.0023, 0.9989, 0.0014], ["Ga", 0.1677, 0.3326, 0.004], ["Ga", 0.3279, 0.6598, 0.0009], ["Ga", 0.334, 0.1649, 0.9983], ["Ga", 0.5015, 0.4983, 0.9989], ["Ga", 0.6666, 0.8334, 0.0], ["Ga", 0.5013, 0.0034, 0.0007], ["Ga", 0.6715, 0.3358, 0.9998], ["Ga", 0.835, 0.669, 0.9972], ["Ga", 0.8379, 0.167, 0.0008], ["N", 0.1675, 0.665, 0.0151], ["N", 0.3319, 0.9979, 0.0132], ["N", 0.1697, 0.1639, 0.0142], ["N", 0.3371, 0.5, 0.0148], ["N", 0.4982, 0.832, 0.0125], ["N", 0.5025, 0.3315, 0.0128], ["N", 0.6684, 0.6671, 0.0127], ["N", 0.8335, 0.9986, 0.014], ["N", 0.6711, 0.1689, 0.0136], ["N", 0.835, 0.5037, 0.0128], ["N", 0.0011, 0.831, 0.0129], ["N", 0.0, 0.3308, 0.0159], ["Ga", 0.1671, 0.6671, 0.056], ["Ga", 0.3324, 0.9996, 0.0549], ["Ga", 0.1676, 0.1657, 0.0558], ["Ga", 0.3347, 0.5007, 0.056], ["Ga", 0.4997, 0.8331, 0.0551], ["Ga", 0.5, 0.3329, 0.0549], ["Ga", 0.6671, 0.6664, 0.0548], ["Ga", 0.8333, 0.9999, 0.0557], ["Ga", 0.6675, 0.1674, 0.0555], ["Ga", 0.8331, 0.5011, 0.0551], ["Ga", 0.0, 0.8322, 0.0549], ["Ga", 0.9996, 0.3329, 0.0567], ["N", 0.0, 0.5, 0.0692], ["N", 0.1667, 0.8333, 0.0692], ["N", 0.0, 0.0, 0.0692], ["N", 0.1667, 0.3333, 0.0692], ["N", 0.3333, 0.6667, 0.0692], ["N", 0.3333, 0.1667, 0.0692], ["N", 0.5, 0.5, 0.0692], ["N", 0.6667, 0.8333, 0.0692], ["N", 0.5, 0.0, 0.0692], ["N", 0.6667, 0.3333, 0.0692], ["N", 0.8333, 0.6667, 0.0692], ["N", 0.8333, 0.1667, 0.0692], ["Ga", 0.0, 0.5, 0.1111], ["Ga", 0.1667, 0.8333, 0.1111], ["Ga", 0.0, 0.0, 0.1111], ["Ga", 0.1667, 0.3333, 0.1111], ["Ga", 0.3333, 0.6667, 0.1111], ["Ga", 0.3333, 0.1667, 0.1111], ["Ga", 0.5, 0.5, 0.1111], ["Ga", 0.6667, 0.8333, 0.1111], ["Ga", 0.5, 0.0, 0.1111], ["Ga", 0.6667, 0.3333, 0.1111], ["Ga", 0.8333, 0.6667, 0.1111], ["Ga", 0.8333, 0.1667, 0.1111], ["N", 0.1667, 0.6667, 0.1248], ["N", 0.3333, 1.0, 0.1248], ["N", 0.1667, 0.1667, 0.1248], ["N", 0.3333, 0.5, 0.1248], ["N", 0.5, 0.8333, 0.1248], ["N", 0.5, 0.3333, 0.1248], ["N", 0.6667, 0.6667, 0.1248], ["N", 0.8333, 1.0, 0.1248], ["N", 0.6667, 0.1667, 0.1248], ["N", 0.8333, 0.5, 0.1248], ["N", 0.0, 0.8333, 0.1248], ["N", 1.0, 0.3333, 0.1248], ["Ga", 0.1667, 0.6667, 0.1666], ["Ga", 0.3333, 1.0, 0.1666], ["Ga", 0.1667, 0.1667, 0.1666], ["Ga", 0.3333, 0.5, 0.1666], ["Ga", 0.5, 0.8333, 0.1666], ["Ga", 0.5, 0.3333, 0.1666], ["Ga", 0.6667, 0.6667, 0.1666], ["Ga", 0.8333, 1.0, 0.1666], ["Ga", 0.6667, 0.1667, 0.1666], ["Ga", 0.8333, 0.5, 0.1666], ["Ga", 0.0, 0.8333, 0.1666], ["Ga", 1.0, 0.3333, 0.1666], ["N", 0.0, 0.5, 0.1803], ["N", 0.1667, 0.8333, 0.1803], ["N", 0.0, 0.0, 0.1803], ["N", 0.1667, 0.3333, 0.1803], ["N", 0.3333, 0.6667, 0.1803], ["N", 0.3333, 0.1667, 0.1803], ["N", 0.5, 0.5, 0.1803], ["N", 0.6667, 0.8333, 0.1803], ["N", 0.5, 0.0, 0.1803], ["N", 0.6667, 0.3333, 0.1803], ["N", 0.8333, 0.6667, 0.1803], ["N", 0.8333, 0.1667, 0.1803], ["Ga", 0.0, 0.5, 0.2221], ["Ga", 0.1667, 0.8333, 0.2221], ["Ga", 0.0, 0.0, 0.2221], ["Ga", 0.1667, 0.3333, 0.2221], ["Ga", 0.3333, 0.6667, 0.2221], ["Ga", 0.3333, 0.1667, 0.2221], ["Ga", 0.5, 0.5, 0.2221], ["Ga", 0.6667, 0.8333, 0.2221], ["Ga", 0.5, 0.0, 0.2221], ["Ga", 0.6667, 0.3333, 0.2221], ["Ga", 0.8333, 0.6667, 0.2221], ["Ga", 0.8333, 0.1667, 0.2221], ["N", 0.1667, 0.6667, 0.2358], ["N", 0.3333, 1.0, 0.2358], ["N", 0.1667, 0.1667, 0.2358], ["N", 0.3333, 0.5, 0.2358], ["N", 0.5, 0.8333, 0.2358], ["N", 0.5, 0.3333, 0.2358], ["N", 0.6667, 0.6667, 0.2358], ["N", 0.8333, 1.0, 0.2358], ["N", 0.6667, 0.1667, 0.2358], ["N", 0.8333, 0.5, 0.2358], ["N", 0.0, 0.8333, 0.2358], ["N", 1.0, 0.3333, 0.2358], ["H", 0.3333, 1.0, 0.2576], ["H", 0.1667, 0.1667, 0.2576], ["H", 0.3333, 0.5, 0.2576], ["H", 0.5, 0.8333, 0.2576], ["H", 0.6667, 0.6667, 0.2576], ["H", 0.6667, 0.1667, 0.2576], ["H", 0.8333, 0.5, 0.2576], ["H", 0.0, 0.8333, 0.2576], ["H", 1.0, 0.3333, 0.2576], ["O", 0.2123, 0.8572, 0.639], ["O", 0.962, 0.9215, 0.6898], ["O", 0.436, 0.0677, 0.8984], ["O", 0.9556, 0.2651, 0.9086], ["O", 0.6835, 0.174, 0.8449], ["Sm", 0.5838, 0.5731, 0.7235], ["O", 0.102, 0.5029, 0.855], ["Hf", 0.6152, 0.0908, 0.7994], ["O", 0.3774, 0.4735, 0.6947], ["O", 0.8248, 0.6855, 0.957], ["O", 0.8428, 0.3297, 0.687], ["O", 0.3414, 0.5094, 0.8628], ["Hf", 0.6679, 0.4387, 0.7745], ["Hf", 0.027, 0.1744, 0.9387], ["O", 0.9629, 0.2203, 0.8521], ["O", 0.8518, 0.2083, 0.6374], ["O", 0.2698, 0.4009, 0.8107], ["Hf", 0.4179, 0.4051, 0.8376], ["O", 0.0775, 0.4777, 0.7989], ["O", 0.0906, 0.2354, 0.6885], ["O", 0.1689, 0.3259, 0.9652], ["O", 0.4488, 0.6632, 0.8017], ["Hf", 0.9044, 0.4997, 0.7121], ["O", 0.5092, 0.0094, 0.6417], ["O", 0.2716, 0.0436, 0.7503], ["O", 0.775, 0.0322, 0.6829], ["O", 0.5358, 0.126, 0.6961], ["O", 0.3518, 0.1619, 0.959], ["O", 0.7561, 0.4419, 0.8683], ["O", 0.9265, 0.5303, 0.9174], ["Hf", 0.426, 0.7791, 0.7709], ["Hf", 0.525, 0.7094, 0.8746], ["Hf", 0.1303, 0.3651, 0.8786], ["O", 0.8492, 0.5163, 0.795], ["Hf", 0.4521, 0.1673, 0.7318], ["O", 0.4477, 0.974, 0.7676], ["O", 0.6984, 0.6504, 0.7709], ["Hf", 0.26, 0.5809, 0.825], ["O", 0.4982, 0.3984, 0.7988], ["O", 0.4596, 0.6345, 0.9136], ["Sm", 0.0449, 0.0938, 0.8254], ["O", 0.9851, 0.4583, 0.7462], ["Hf", 0.2891, 0.2969, 0.7764], ["O", 0.669, 0.8491, 0.9597], ["Hf", 0.0143, 0.3468, 0.6617], ["O", 0.2563, 0.131, 0.804], ["Hf", 0.6057, 0.2555, 0.8735], ["O", 0.3265, 0.1673, 0.6947], ["O", 0.9577, 0.9994, 0.6358], ["Sm", 0.7765, 0.0722, 0.8802], ["Hf", 0.3477, 0.8939, 0.8719], ["O", 0.6447, 0.2853, 0.6421], ["Hf", 0.8172, 0.8441, 0.9373], ["O", 0.8261, 0.2262, 0.7963], ["Hf", 0.903, 0.8011, 0.7713], ["O", 0.6886, 0.3334, 0.9587], ["O", 0.2093, 0.2824, 0.9139], ["Hf", 0.8206, 0.84, 0.6579], ["O", 0.8692, 0.8752, 0.8079], ["O", 0.8792, 0.1659, 0.7382], ["O", 0.176, 0.4996, 0.9145], ["O", 0.2348, 0.6859, 0.7469], ["Hf", 0.9269, 0.0701, 0.7087], ["O", 0.9432, 0.9403, 0.743], ["O", 0.5938, 0.2297, 0.7712], ["O", 0.4335, 0.0111, 0.8235], ["Hf", 0.66, 0.7729, 0.8141], ["Hf", 0.1955, 0.6987, 0.6664], ["O", 0.3809, 0.7484, 0.8523], ["Hf", 0.3662, 0.0422, 0.6634], ["O", 0.5169, 0.025, 0.9613], ["O", 0.716, 0.457, 0.7304], ["O", 0.3127, 0.1664, 0.6394], ["O", 0.0832, 0.8214, 0.7898], ["O", 0.6958, 0.2118, 0.9093], ["Hf", 0.6867, 0.1579, 0.666], ["O", 0.3625, 0.7032, 0.6895], ["O", 0.447, 0.3399, 0.7452], ["Sm", 0.7204, 0.5338, 0.9155], ["O", 0.8686, 0.1853, 0.961], ["Hf", 0.3246, 0.4742, 0.9382], ["O", 0.4498, 0.4768, 0.6416], ["O", 0.5539, 0.8982, 0.8926], ["O", 0.6905, 0.8777, 0.8496], ["O", 0.308, 0.6349, 0.9609], ["Sm", 0.471, 0.8326, 0.9362], ["Hf", 0.267, 0.5511, 0.7213], ["Sm", 0.2736, 0.1397, 0.8891], ["O", 0.1656, 0.3338, 0.6385], ["O", 0.2755, 0.886, 0.6906], ["O", 0.0708, 0.181, 0.783], ["O", 0.4463, 0.2584, 0.8553], ["Hf", 0.9862, 0.293, 0.7679], ["O", 0.1603, 0.7898, 0.9608], ["Hf", 0.5108, 0.178, 0.938], ["O", 0.9157, 0.0115, 0.91], ["Sm", 0.8907, 0.3914, 0.8331], ["O", 0.0062, 0.478, 0.964], ["O", 0.3297, 0.6702, 0.6373], ["Sm", 0.0992, 0.8762, 0.7152], ["Hf", 0.1246, 0.6369, 0.9338], ["O", 0.2593, 0.7423, 0.7997], ["O", 0.0444, 0.5184, 0.6396], ["O", 0.6267, 0.9168, 0.7908], ["Hf", 0.2866, 0.2982, 0.6677], ["O", 0.4874, 0.4925, 0.9603], ["O", 0.5862, 0.6071, 0.8434], ["Hf", 0.0684, 0.6293, 0.7752], ["O", 0.8317, 0.6909, 0.6391], ["O", 0.9902, 0.0011, 0.9617], ["Hf", 0.8601, 0.3382, 0.9359], ["O", 0.5227, 0.3275, 0.9095], ["O", 0.1098, 0.5024, 0.6928], ["Hf", 0.4771, 0.6548, 0.6621], ["O", 0.0145, 0.6703, 0.6891], ["O", 0.4617, 0.6685, 0.7415], ["O", 0.9634, 0.6862, 0.7445], ["O", 0.2699, 0.7821, 0.9072], ["O", 0.2065, 0.3901, 0.7502], ["O", 0.6348, 0.8044, 0.6371], ["O", 0.2025, 0.9413, 0.8642], ["Hf", 0.2869, 0.9728, 0.793], ["O", 0.6516, 0.7085, 0.6867], ["O", 0.7233, 0.728, 0.9032], ["O", 0.2074, 0.2451, 0.8579]]}, "definitions": "The barrier for holes is the channel's valence edge less the insulator's, and that for electrons is the insulator's conduction edge less the channel's. By our own rule, the glass's valence edge passes over one filled level for every 20 anions, which in oxides usually puts it 0.2 to 0.7 eV under the highest, and with nitrogen can put it further. Its conduction edge passes over up to as many empty levels that are spread over fewer than ten atoms.", "run_times": ["r²SCAN and HSE06 on the channel's crystal in our DFT code (4 atoms): 11 s on 16 vCPUs (Intel Xeon).", "melt, quench and vibrations of the glass with PET-MAD, 6 runs (87 atoms): 969 to 1,688 s each on 4 vCPUs (AMD EPYC, Intel Xeon).", "r²SCAN relaxation of the glass in our DFT code, 6 runs (87 atoms): 124 to 703 s each on 16 vCPUs (AMD EPYC, Intel Xeon).", "levels of the glass in our DFT code, once with HSE06 and twice with dielectric-dependent PBE0, 6 runs (87 atoms): 295 to 538 s each on 16 vCPUs (AMD EPYC, Intel Xeon).", "melt and quench of the insulator on the channel with PET-MAD, 10 runs (293 atoms): 997 to 1,511 s each on 16 vCPUs (AMD EPYC, Intel Xeon).", "r²SCAN relaxation of the stack in our DFT code, 10 runs (383 atoms): 609 to 1,025 s each on 16 vCPUs (AMD EPYC, Intel Xeon)."]}